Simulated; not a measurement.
{"material": "amorphous Al₅₄Ca₄₆ oxide", "family": "silicate glasses and oxynitrides", "design": {"base": "Al", "second": "Ca", "second_percent": 46, "third": null, "third_percent": 0, "fourth": null, "fourth_percent": 0, "nitrogen": 0}, "nominal_atomic_percent": {"Al": 23.79, "Ca": 20.26, "O": 55.95}, "method": "One cell of this glass, which learned potentials quenched from the melt and DFT then relaxed. One cell's values scatter about the glass's. Springs kept the hot anions from pairing. So fast a quench leaves more disorder than a real glass has, and the composition may really crystallise or unmix. VASP then calculated the cells in r²SCAN+rVV10 at one k-point, without spin. A cell counts as relaxed if no force is over 0.15 eV/Å. A learned potential proposes how the ions follow a strain or a field, and directions in which it slides are pinned. That can leave one cell's modulus a fifth too high. The moduli are Voigt's averages, an upper bound. Neighbours are counted within 1.32 times the cation's usual distance to its three nearest anions, and their means are over the cations. The mean bond length averages each kind of bond's median. The formation energy is from the elements' crystals and molecules, whose runs had their own cutoff and k-meshes, with no correction. The electrons' responses are plain r²SCAN's. The spectrum is of independent electrons on a finer mesh, with the empty bands raised by HSE06's shift. Tauc's line is fitted where α is 30,000 to 200,000 per cm, and no gap is given where it ends well below the cells' lowest transitions. The index is at 633 nm, from ε∞ in a finite field, with that spectrum's dispersion.", "check_against_measurements": {"summary": "Against measurements on dense films and bulk glasses of oxides and oxynitrides, this method's mean error, and its root-mean-square error in a change, were: density 1% low and 5% (45 cases); Young's modulus 18% low and 21% (29 cases); index 1% high and 3% (34 cases); dielectric constant κ 3% low and 37% (76 cases); Tauc gap 13% low and 23% (31 cases, and 1 with no value). Over amorphous materials of all sorts, they were 1% high and 2% for 50 bond lengths, and 1% high and 13% for 53 coordination numbers. No formation energy or thermal conductivity was compared.", "properties": {"density": {"bar": "met", "least_change_taken_as_resolved": "12%"}, "Young's modulus": {"bar": "missed, with an error in a change of 21% (23% among films), against a bar of 11% and 64% for predicting no change", "least_change_taken_as_resolved": "26%"}, "refractive index": {"bar": "missed, with an error in a change of 4.1% among films, against a bar of 3.5% and 19% for predicting no change", "least_change_taken_as_resolved": "7%"}, "dielectric constant κ": {"bar": "missed, with an error in a change of 37% (45% among films), against a bar of 15% and 90% for predicting no change", "least_change_taken_as_resolved": "57%"}, "Tauc gap": {"bar": "missed, with an error in a change of 23%, against a bar of 9% and 39% for predicting no change", "least_change_taken_as_resolved": "26%"}, "mean bond length": {"bar": "missed, with an error in a change of 2.7% among films, against a bar of 2% and 22% for predicting no change", "least_change_taken_as_resolved": "4%"}, "mean coordination number": {"bar": "missed, with an error in a change of 13% (15% among films), against a bar of 10% and 69% for predicting no change", "least_change_taken_as_resolved": "17%"}}}, "atoms_in_the_cell": {"Al": 24, "Ca": 20, "O": 56}, "density_g_per_cm3": 2.97, "youngs_modulus_gpa": 78.304, "mean_coordination": 5.068, "mean_bond_length_angstrom": 2.118, "formation_energy_ev_per_atom": -3.265, "bulk_modulus_gpa": 75.099, "shear_modulus_gpa": 29.521, "failures": [], "structure_from_the_learned_potential": {"cubic_cell_side_angstrom": 10.982, "positions_angstrom": {"Al": [[3.476, 0.385, 1.643], [8.809, 0.344, 4.679], [5.732, 7.363, 0.287], [2.627, 8.767, 4.829], [5.529, 9.403, 2.473], [0.188, 1.848, 9.624], [10.628, 4.023, 7.375], [10.309, 7.811, 10.313], [6.226, 3.15, 8.463], [3.518, 1.15, 9.493], [4.787, 4.478, 6.217], [9.482, 5.231, 2.7], [10.272, 2.962, 4.542], [7.313, 6.976, 2.688], [0.637, 6.823, 1.451], [3.273, 6.031, 10.96], [2.922, 8.422, 2.24], [9.304, 6.678, 7.278], [6.275, 1.816, 5.683], [10.668, 10.269, 9.9], [0.849, 4.682, 10.212], [2.164, 3.678, 5.509], [6.547, 0.864, 2.598], [5.264, 10.62, 7.682]], "Ca": [[6.581, 4.286, 1.139], [3.148, 3.903, 8.641], [7.549, 5.287, 5.276], [6.541, 9.004, 5.509], [0.775, 0.108, 2.947], [1.347, 7.186, 7.978], [3.62, 1.101, 4.599], [8.788, 0.976, 7.595], [1.042, 6.179, 4.733], [3.4, 9.066, 10.144], [9.568, 8.464, 4.896], [8.96, 4.658, 9.81], [9.449, 2.382, 1.318], [1.665, 3.528, 2.105], [6.393, 1.02, 10.6], [4.643, 6.982, 7.651], [1.628, 0.321, 7.078], [7.436, 8.752, 8.726], [8.717, 9.293, 1.518], [4.364, 6.018, 3.674]], "O": [[3.071, 4.717, 6.583], [2.548, 4.485, 3.983], [4.636, 8.482, 1.236], [6.428, 5.549, 3.061], [8.908, 6.789, 3.382], [6.796, 10.445, 1.535], [2.363, 2.087, 6.067], [2.056, 10.405, 4.965], [10.84, 0.279, 8.485], [2.455, 4.486, 10.894], [10.138, 2.717, 8.404], [8.803, 4.619, 1.211], [8.45, 10.203, 5.96], [9.574, 10.414, 3.398], [7.198, 3.291, 9.905], [7.325, 7.336, 0.975], [3.609, 10.721, 8.438], [0.365, 3.925, 5.711], [0.733, 8.819, 9.638], [5.451, 8.948, 7.292], [2.638, 7.685, 6.174], [10.673, 0.69, 0.021], [1.965, 1.908, 9.28], [10.565, 8.149, 1.133], [0.844, 4.826, 8.45], [0.249, 5.524, 2.555], [4.87, 0.14, 2.825], [6.722, 10.965, 8.663], [9.339, 7.0, 9.009], [6.781, 8.518, 3.351], [0.186, 6.19, 10.764], [7.197, 1.094, 4.24], [4.909, 5.808, 0.529], [5.363, 4.568, 7.891], [9.196, 9.346, 10.201], [10.938, 3.311, 10.785], [9.113, 4.153, 4.041], [4.076, 8.617, 3.676], [5.374, 5.986, 5.604], [10.928, 2.342, 3.042], [1.626, 7.999, 3.496], [5.3, 0.416, 6.088], [2.614, 1.569, 2.513], [5.211, 3.115, 5.174], [9.135, 4.935, 7.225], [2.429, 9.956, 1.568], [9.698, 1.616, 5.477], [10.724, 7.145, 6.353], [2.425, 7.002, 1.238], [4.1, 0.526, 0.037], [7.097, 2.468, 7.066], [7.015, 2.145, 1.579], [3.082, 6.794, 9.404], [7.98, 7.398, 6.403], [4.789, 2.238, 9.025], [5.601, 7.987, 9.699]]}}, "structure_relaxed_by_dft": {"cubic_cell_side_angstrom": 10.945, "positions_angstrom": {"Al": [[3.479, 0.379, 1.643], [8.694, 0.294, 4.728], [5.753, 7.382, 0.265], [2.671, 8.812, 4.866], [5.582, 9.419, 2.498], [0.191, 1.809, 9.627], [10.576, 3.935, 7.36], [10.282, 7.761, 10.297], [6.171, 3.231, 8.402], [3.536, 1.156, 9.461], [4.665, 4.636, 6.136], [9.498, 5.188, 2.709], [10.207, 2.892, 4.538], [7.362, 6.93, 2.642], [0.676, 6.795, 1.474], [3.285, 6.003, 10.928], [3.007, 8.382, 2.278], [9.262, 6.571, 7.23], [6.218, 1.923, 5.643], [10.617, 10.21, 9.856], [0.885, 4.64, 10.19], [2.123, 3.664, 5.502], [6.538, 0.921, 2.594], [5.272, 10.635, 7.58]], "Ca": [[6.629, 4.31, 1.055], [3.062, 3.811, 8.479], [7.465, 5.033, 5.31], [6.126, 8.25, 5.359], [0.744, 0.053, 2.939], [1.283, 7.172, 7.978], [3.565, 1.19, 4.568], [8.718, 0.98, 7.584], [1.098, 6.187, 4.762], [3.304, 9.091, 10.159], [9.348, 8.415, 4.917], [8.989, 4.62, 9.774], [9.407, 2.334, 1.332], [1.599, 3.457, 2.041], [6.374, 1.062, 10.545], [4.56, 7.054, 7.753], [1.681, 0.287, 7.089], [7.431, 8.784, 8.516], [8.711, 9.275, 1.515], [4.363, 5.733, 3.409]], "O": [[2.94, 4.87, 6.491], [2.561, 4.332, 3.935], [4.683, 8.47, 1.272], [6.492, 5.5, 3.051], [8.951, 6.761, 3.332], [6.81, 10.462, 1.541], [2.468, 2.167, 6.236], [2.071, 10.453, 4.923], [10.811, 0.274, 8.455], [2.506, 4.444, 10.822], [10.064, 2.692, 8.46], [8.844, 4.577, 1.206], [8.331, 10.13, 6.02], [9.497, 10.379, 3.425], [7.149, 3.382, 9.84], [7.352, 7.275, 0.928], [3.634, 10.688, 8.414], [0.342, 3.842, 5.697], [0.75, 8.791, 9.622], [5.47, 8.972, 7.196], [2.63, 7.864, 6.31], [10.604, 0.652, 0.041], [1.959, 1.863, 9.272], [10.572, 8.127, 1.144], [0.824, 4.757, 8.424], [0.305, 5.488, 2.583], [4.869, 0.188, 2.823], [6.702, 0.051, 8.602], [9.394, 6.923, 8.95], [6.884, 8.505, 3.29], [0.24, 6.154, 10.751], [7.159, 1.177, 4.241], [4.914, 5.829, 0.574], [5.268, 4.629, 7.795], [9.159, 9.269, 10.142], [0.021, 3.265, 10.806], [9.079, 4.107, 4.033], [4.166, 8.65, 3.729], [5.239, 6.127, 5.47], [10.877, 2.283, 3.048], [1.739, 7.969, 3.548], [5.16, 0.623, 6.095], [2.571, 1.547, 2.482], [5.25, 3.313, 5.107], [9.092, 4.837, 7.189], [2.463, 9.888, 1.566], [9.628, 1.573, 5.499], [10.656, 7.094, 6.296], [2.478, 6.934, 1.309], [4.11, 0.533, 0.042], [7.073, 2.58, 7.009], [6.998, 2.187, 1.549], [3.037, 6.829, 9.421], [7.878, 7.207, 6.386], [4.766, 2.293, 8.999], [5.61, 7.983, 9.629]]}}, "run_times": ["melt and quench on the learned potential PET-MAD-S 1.6 (with VASP's single points, to correct its pressure), 6 runs (100 to 102 atoms): 4,306 to 7,205 s each on 4 vCPUs (AMD EPYC, Intel Xeon).", "r²SCAN+rVV10 relaxation in VASP, 6 runs (100 to 102 atoms): 306 to 1,449 s each on 16 vCPUs (AMD EPYC).", "r²SCAN response to a field in VASP, 4 runs (100 to 102 atoms): 1,225 to 3,439 s each on 16 vCPUs (AMD EPYC).", "r²SCAN+rVV10 force constants in VASP, 4 runs (100 to 102 atoms): 481 to 810 s each on 16 vCPUs (AMD EPYC, Intel Xeon).", "r²SCAN+rVV10 elastic constants in VASP, 6 runs (100 to 102 atoms): 842 to 1,749 s each on 16 vCPUs (AMD EPYC, Intel Xeon).", "HSE06 levels in VASP, 4 runs (100 to 102 atoms): 135 to 569 s each on 16 vCPUs (AMD EPYC, Intel Xeon).", "r²SCAN optical spectrum in VASP, 4 runs (100 to 102 atoms): 891 to 1,312 s each on 16 vCPUs (AMD EPYC)."]}